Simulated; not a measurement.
{"formula": "Ag2HgSnSe2S2", "space_group": "C2", "property": "band gap", "method": {"name": "HSE06, without phonons or spin–orbit coupling, but for the values that name the coupling", "program": "dft", "known_error": "In our tests on 80 compounds of Cu or Ag, HSE06 missed the measured gap by 0.35 eV on average, and was usually too narrow."}, "notes": ["The change that spin–orbit coupling makes to the gap is from HSE06 made self-consistent with it.", "The remaining notes are on the crystal's structure and ground state.", "The ground state's two gaps alone don't show whether spin–orbit coupling has inverted the bands."], "structure": {"cell": {"a": 13.387, "b": 5.805, "c": 5.874, "beta": 115.57}, "sites": [["Ag", "4c", 0.2461, 0, 0.2892], ["Hg", "2a", 0, 0.5574, 0], ["Sn", "2b", 0, 0.0417, 0.5], ["Se", "4c", 0.1333, 0.7854, 0.8562], ["S", "4c", 0.1157, 0.2676, 0.3624]], "relaxed_in": "r²SCAN+rVV10", "starting_structure": "a calculated one from the Open Quantum Materials Database"}, "values": {"band_gap_eV": 0.75, "gap_type": "direct", "valence_top_at": "Γ", "conduction_bottom_at": "Γ", "least_direct_gap_eV": 0.75, "band_gap_with_spin_orbit_eV": 0.71, "least_direct_gap_with_spin_orbit_eV": 0.71}, "ground_state": {"method": "r²SCAN+rVV10", "program": "dft", "energy_above_hull_meV_per_atom": 29, "band_gap_eV": 0.2, "band_gap_with_spin_orbit_eV": 0.18, "magnetic_order": "none"}, "run_times": {"this_property": ["HSE06 single point with band energies, 4 runs (8 atoms): from 38 s (48 k-points, bands at 1 k-point) to 91 s (75 k-points, bands at 5 k-points) on 16 vCPUs (AMD EPYC), summing to 4.3 min.", "HSE06 single point, 2 runs (8 atoms): 40 s (48 k-points) and 49 s (75 k-points) on 16 vCPUs (AMD EPYC).", "HSE06+SOC single point with band energies, 2 runs (8 atoms, 48 k-points): 7.0 min (bands at 1 k-point) and 8.2 min (bands at 5 k-points) on 16 vCPUs.", "Together these used 5.6 vCPU-hours."]}}